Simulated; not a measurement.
{"formula": "Cu2MgSiTe4", "space_group": "I-42m", "property": "point defect", "of": {"defect": "Cu vacancy"}, "method": {"name": "DD-RSH-CAM supercell at one k-point, with the atoms held where r²SCAN+rVV10 left them after a search in PBEsol, and corrected for its size", "program": "VASP 6.6.1, with our DFT code for the band gap and the permittivities, and pydefect 0.10.1 for the correction", "known_error": "This sort of defect wasn't checked systematically, but donors' levels deeper than 0.1 eV were 0.4 eV from measured ones on average, and anion vacancies' 0.2 eV."}, "notes": ["Charges from +1 to −1 were calculated, in a supercell of 48 atoms whose images lie 11.3 Å apart. There, at one mean-value k-point, away from Γ, VASP relaxed six defect structures with PBEsol, and then, with r²SCAN+rVV10, the best at each charge that the defect held. A relaxation stops, often at its first step in the second functional, once it is predicted to gain under 4 meV more in the first or 8 meV in the second, and that gain is counted. One that runs out of steps may have up to 50 meV left. The size correction (after Kumagai and Oba) uses a static permittivity of 10.5 to 11.1 by axis.", "A shallow level's depth isn't the hybrid's own, since the model takes its mass and permittivity from the study in r²SCAN.", "The remaining notes are on the crystal's structure and ground state.", "r²SCAN+rVV10 puts Cu's and Ag's filled d levels too high, so such a compound's gap is typically 0.6 to 1.1 eV too narrow, and can close.", "With spin–orbit coupling a gap in r²SCAN+rVV10 is usually too narrow, so it needn't be nearer the real one than the gap without."], "caution": "Some of these results are doubtful; see the notes after them.", "structure": {"cell": {"a": 6.11, "c": 11.741}, "sites": [["Cu", "4d", 0, 0.5, 0.25], ["Mg", "2a", 0, 0, 0], ["Si", "2b", 0, 0, 0.5], ["Te", "8i", 0.232, 0.232, 0.3667]], "relaxed_in": "r²SCAN+rVV10", "starting_structure": "a calculated one, made by putting other elements into a structure from the Materials Project or the Crystallography Open Database and relaxing it with the learned potential PET-OMat"}, "values": {"host_band_gap_eV": 1.82, "stable_charges": [0, -1], "transition_levels": [{"charges": "0/-1", "above_valence_band_eV": 0.07, "below_conduction_band_eV": 1.75, "kind": "shallow acceptor"}]}, "ground_state": {"method": "r²SCAN+rVV10", "program": "our DFT code", "energy_above_hull_meV_per_atom": 25, "magnetic_order": "none"}, "notes_on_the_results": {"notes": ["VASP then ran DD-RSH-CAM on two of the defect's structures and on the perfect cell, with the atoms held. Those are the states that were stable in r²SCAN or might become so, and the hybrid hasn't tested any other charge. The valence-band top is the perfect cell's highest level, moved by r²SCAN's step from its k-point to the true top, and the gap of 1.8 eV is DD-RSH-CAM's by our DFT code. These values leave out spin–orbit coupling, which narrows the ground state's gap by 0.15 eV. DD-RSH-CAM's share of exact exchange falls from 100% at short range to 11% at long range, which is the inverse of the crystal's electronic permittivity, and is half way between at 0.4 Å. In our tests DD-RSH-CAM gives Cu₂O its measured gap, but makes those of CuCl, CuBr and CuI 0.5 to 0.8 eV too wide.", "As the Fermi level rises through the gap, the defect's charge goes from 0 to −1. (0/−1) is shallow: no deeper state of its hole was found, and a hydrogen-like model with a calculated band mass of 0.58 free-electron masses binds it by roughly 0.07 eV. No positive state was found to be stable in the gap.", "Counting from the valence-band top, the study from r²SCAN+rVV10's energies, in HSE06's gap of 1.6 eV, has (0/−1) shallow, about 0.07 eV from the valence-band top by a hydrogen-like model.", "At a charge of −1, its 4 nearest Te (at first 2.56 Å away) move about 0.15 Å inwards.", "In DD-RSH-CAM some of the charge is in a band at a charge of 0, so that state is left out.", "These further numbers aren't settled. A state at a charge of 0 isn't counted, since some of the charge is in a band. If it is counted, then by DD-RSH-CAM's own states, at 0 and −1, (0/−1) lies 0.22 eV above the valence-band top. The energy of so spread a hole depends on the cell. At its one k-point, the perfect crystal's highest filled level lies 0.12 eV below the valence-band top, and the hole gains up to 0.18 eV by exchange with itself."]}, "run_times": {"this_property": ["Our DFT code, r²SCAN DFPT permittivity and Born charges with their ground state (8 atoms, 5×5×5 k-mesh, further k-points of its own for the field's response): 84 s on 4 vCPUs (AMD EPYC).", "Our DFT code, RPA@r²SCAN dielectric matrix at one q-point with its ground state (8 atoms, 4 k-points, 914 empty bands, 150 eV screening cutoff): 25 s on 16 vCPUs (AMD EPYC).", "Our DFT code, DD-RSH-CAM single point (8 atoms, 75 k-points): 53 s on 16 vCPUs (AMD EPYC).", "Our DFT code, DD-RSH-CAM's screened stand-in single point with band energies (8 atoms, 75 k-points, bands at 4 k-points): 91 s on 16 vCPUs (AMD EPYC).", "Our DFT code, r²SCAN single point, 2 runs (8 atoms): 13 s (75 k-points) and 15 s (200 k-points) on 4 vCPUs (Intel Xeon).", "Our DFT code, r²SCAN single point with band energies, 3 runs (8 atoms): from 6 s (75 k-points, bands at 14 k-points) to 10 s (75 k-points, bands at 49 k-points) on 4 vCPUs, summing to 24 s.", "Our DFT code, HSE06 single point with band energies (8 atoms, 75 k-points, bands at 4 k-points): 74 s on 16 vCPUs (AMD EPYC).", "Our DFT code, r²SCAN DFPT Γ-point phonons, permittivity and Born charges with their ground state (8 atoms, 5×5×5 k-mesh, further k-points of its own for the field's response): 60 s on 16 vCPUs (AMD EPYC).", "pydefect, finite-size charge corrections, 6 runs: 2 s each on 4 vCPUs (AMD EPYC), summing to 12 s.", "Its runs, timed or not, include those on the perfect crystal, and the semilocal search for the defect's structures."]}}